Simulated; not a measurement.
{"fragment": "cyclo[C(CHCH)CHCHCHCH]", "formula": "C7H6", "face": "Rh(211)", "about": "Part of a network of reactions for the thermal atomic layer deposition of Rh on itself. The slab was cut from the crystal at rev-vdW-DF2's lattice (a = 3.811 Å), and is 8.4 Å thick, with its lowest 50% of atoms held. It has (111) terraces three atoms wide, between (100) steps. In rev-vdW-DF2's tests of this slab with Cl, CO and an adatom, a finer k-mesh than the energies' moved an energy of adsorption by up to 0.02 eV (1.3%), a wider cell (where the site was the same) by 0.006 eV (0.4%), and more held layers by 0.03 eV (1.7%), where the percentages are of those energies' mean size. The clean slab has no moment in rev-vdW-DF2, but r²SCAN+rVV10 has a magnetic state that is 2 meV an atom lower, which isn't used.", "method": "Plane-wave PAW DFT. rev-vdW-DF2 made the structures and vibrations, from starts that learned potentials proposed, and r²SCAN+rVV10, optB88-vdW and RPBE are single points on those structures. optB88-vdW is close kin to rev-vdW-DF2, so their agreement shows little, and RPBE has no dispersion, so it binds large fragments too weakly. A star marks what is adsorbed. Each fragment is alone in its cell on a clean face, where a film that grows is crowded and rough. Energies are electronic, with no zero-point energy unless they say so. The slab is Rh72, with its lowest 36 atoms held, in a cell of 1.07 nm² by 25 Å, with a dipole correction. Its k-mesh is 2×2 shifted for structures and 3×3 for energies, which are extrapolated from a Gaussian smearing of 0.2 eV. Each energy had a search for lower electronic states. rev-vdW-DF2's also tested for a magnet, and the other methods have spin only where it found one. Free molecules and solids were relaxed in rev-vdW-DF2 too, in cells and meshes of their own, and each method has one cutoff for them and the slab. Atoms count as bonded within 1.22 times the sum of their covalent radii plus 0.1 Å, and hollows of different stacking aren't told apart. Wavenumbers are with the slab held still, so by the reduced mass the stretch of a bond to one of its atoms is too low, by up to about half where that atom is much the lighter.", "search": "The learned potential PET-MAD relaxed 112 starts, which were made by docking it at random sites. It then tried 96 changes to the lowest. Another learned potential relaxed 144 more starts. DFT relaxed 5 of the proposed structures.", "known_errors": ["Against 9 binding energies of H, O and small molecules on Ru, Rh and Ir, derived from measurements, the mean absolute error was 0.33 eV (29% of the mean size) in rev-vdW-DF2, 0.49 (43%) in r²SCAN+rVV10, 0.33 (29%) in optB88-vdW and 0.29 (25%) in RPBE. In rev-vdW-DF2, all of them were too strong. RPBE's error is mostly that of NH₃ and two alkanes, which it binds too weakly or not at all. In rev-vdW-DF2, 7 differences between them of over 0.2 eV (0.61 on average) were 25% off, and 100% had the right sign. So rev-vdW-DF2 missed our pass mark (0.2 eV and 25%, with differences under 50% off and 85% right in sign). Trends between faces are barely tested. No measured case had a halogen, a precursor or a large ligand, or was on Mo or a compound.", "A random 75 early fragments were searched again, about three times as hard and from another seed. In rev-vdW-DF2 that found a state over 0.1 eV lower (3% of a mean formation energy) in 6 of them, by at most 0.8 eV. The larger ones among them had had about 50 to 65 starts on PET-MAD, where later ones have 112."], "first_starts_that_became_something_else_on_PET-MAD": {"cyclo[C(CHCH)CHCCHCH]* + H*": 4, "cyclo[C(CHCH)CCHCHCH]* + H*": 4, "cyclo[C(CCH)CHCHCHCH]* + H*": 1, "[C]1[CH][C]2[CH][CH][CH]2[CH]1* + H*": 1, "others": 1}, "formation_energy_eV": {"reaction": "7 CH4(g) → cyclo[C(CHCH)CHCHCHCH]* + 11 H2(g)", "rev-vdW-DF2": 5.62, "r²SCAN+rVV10": 6.26, "optB88-vdW": 5.78, "RPBE": 8.32, "range": "2.70 eV, 42% of their mean size (0.64 eV without RPBE)", "signs": "agree"}, "in_rev-vdW-DF2": {"bonded": "C to 2 Rh; C to 1 Rh (×6)", "bonds_to_the_slab_Å": {"C1–Rh(s)": [2.07, 2.12], "C3–Rh(s)": [2.21], "C5–Rh(s)": [2.17], "C6–Rh(s)": [2.17], "C8–Rh(s)": [2.19], "C10–Rh(s)": [2.21], "C12–Rh(s)": [2.21]}, "own_bonds_Å": {"C1–C3": 1.47, "C3–C5": 1.44, "C5–C6": 1.48, "C6–C8": 1.44, "C8–C10": 1.46, "C5–C12": 1.49, "C10–C12": 1.43}, "bader_charge_e": -0.38, "bader_charges_e": {"C1": -0.23, "C3": -0.07, "C5": -0.07, "C6": -0.1, "C8": -0.08, "C10": -0.08, "C12": -0.09}, "work_function_eV": {"clean": 5.15, "with_it": 4.43}, "d_band_centre_of_the_bonded_atoms_when_clean_eV": -1.7, "largest_move_of_a_slab_atom_Å": 0.17, "wavenumbers_cm-1": "112 144 154 301 316 343 358 405 449 551 565 622 654 736 744 751 758 791 821 855 867 964 994 1028 1047 1073 1142 1212 1245 1299 1315 1364 1378 2905 2947 3076 3083 3099 3112", "poses_and_their_eV_above_it_on_the_structures_mesh": [["C to 2 Rh; C to 1 Rh (×6)", 0.0], ["C to 2 Rh (×2); C to 1 Rh (×5)", 0.11], ["C to 2 Rh; C to 1 Rh (×6)", 0.13], ["C to 2 Rh; C to 1 Rh (×6)", 0.31]], "structure_Å": "C1 0.00 0.00 0.73; H2 0.90 -0.40 1.23; C3 -0.35 1.38 1.10; H4 -1.43 1.61 1.19; C5 0.53 2.43 1.53; C6 1.99 2.39 1.81; H7 2.51 1.46 2.07; C8 2.42 3.70 2.19; H9 3.36 3.93 2.70; C10 1.26 4.59 2.20; H11 1.25 5.54 2.74; C12 0.11 3.83 1.84; H13 -0.92 4.07 2.11; Rh(s) 0.16 0.01 -1.33; Rh(s) -1.24 -1.58 0.08; Rh(s) 0.41 2.53 -0.63; Rh(s) 2.88 3.35 0.07; Rh(s) 0.73 5.05 0.11"}, "run_times": ["a search for a fragment's poses with the learned potential PET-MAD (85 atoms): 598 s on 16 vCPUs (AMD EPYC).", "relaxations with a learned potential, and not DFT (85 atoms): 36 s on one shared H100.", "rev-vdW-DF2 relaxation of a slab, 6 runs (72 to 85 atoms): 34 to 414 s each on 16 vCPUs (AMD EPYC, Intel Xeon).", "rev-vdW-DF2 single point on a slab, with a search for lower electronic states, 3 runs (72 to 85 atoms): 25 to 592 s each on 16 vCPUs (AMD EPYC, Intel Xeon).", "r²SCAN+rVV10 single point on a slab, with a search for lower electronic states, 2 runs (72 to 85 atoms): 122 to 470 s each on 16 vCPUs (AMD EPYC, Intel Xeon).", "optB88-vdW single point on a slab, with a search for lower electronic states, 2 runs (72 to 85 atoms): 38 to 78 s each on 16 vCPUs (AMD EPYC).", "RPBE single point on a slab, with a search for lower electronic states, 2 runs (72 to 85 atoms): 29 to 39 s each on 16 vCPUs (AMD EPYC).", "rev-vdW-DF2 force constants of an adsorbate by finite differences in the DFT code, 3 runs (85 atoms): 389 to 496 s each on 16 vCPUs (AMD EPYC)."]}